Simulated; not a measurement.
{"material": "Im-3m Ta(100) on Fm-3m PrH₂(111)", "family": "joints between two conductors", "design": {"substrate": "PrH2", "film": "Ta", "fit": 1}, "method": "One abrupt interface between two stoichiometric slabs in vacuum, at 0 K, with the film strained to the substrate. Indices are on the axes of each space group's standard setting. Each crystal was relaxed beforehand in r²SCAN+rVV10 in VASP. The learned potential PET-MAD ranked its faces and endings, and with D3 chose the arrangement, and but for magnetic metals and some other magnets set the film's thinning and inner displacements and each slab's far face, which DFT holds as they are. r²SCAN+rVV10 in our DFT code (PAW, 480 eV, dipole correction) relaxed up to 6 Å on each side of the interface, and the same atoms of each slab alone, for up to three pairs of endings. The values are those of the pair with the highest work of separation less the cost of its two cuts, which is the potential's less what the bare slabs gain in DFT.", "check_against_measurements": {"summary": "The works were compared with published values for 30 pairs. The 6 pairs of solid elements, whose values rest on estimated surface energies, were 0.27 J/m² off (root mean square), but the 24 of a metal on a carbide, nitride or boride, mostly measured as liquid drops and then raised by 28% (the median by which the solid metals' calculated surface energies exceed their liquids' measured surface tensions), were 1.3 J/m² too high on average, and their differences hardly beat predicting none (1.15 against 1.26 J/m²). The work functions of 41 faces, nearly all of elements, were 0.31 eV off, and 0.11 eV too low on average. Works between other compounds, and the distance, are unchecked. About a fifth of the library was added after this comparison: most of its magnets, ordered alloys and semimetals, every crystal of over 24 atoms, and those with Pr, Nd or a noble gas.", "properties": {"work of separation": {"bar": "missed, with an error in a change of 1.18 J/m², against a bar of 0.45 and 1.44 for predicting no change", "least_change_taken_as_resolved": "1.45 J/m²"}, "contact potential": {"bar": "missed, with an error in a change of 0.41 eV, against a bar of 0.30 and 0.82 for predicting no change", "least_change_taken_as_resolved": "0.45 eV"}}}, "warnings": ["The 4f electrons of Pr are held in the core, as for a trivalent atom, by pslibrary's PAW files with an added f projector that was set by agreement with VASP.", "Nothing tests how far the two crystals would react in time, or whether this interface could be grown. Other faces, endings or oxygen contents can give very different values."], "substrate": {"formula": "PrH2", "space_group": "Fm-3m", "lattice_lengths_A": [5.542, 5.542, 5.542], "face": "(111)", "cells_in_the_ending": 1, "outer_planes_before_relaxing": "H, Pr at 0.8 Å, H at 1.6 Å", "on_the_relaxed_bare_face": "each element's outermost atom lies at a depth of 0.0 Å for H and 0.9 Å for Pr", "bare_work_function_eV": 2.88}, "film": {"formula": "Ta", "space_group": "Im-3m", "lattice_lengths_A": [3.294, 3.294, 3.294], "face": "(100)", "cells_in_the_ending": 1, "outer_planes_before_relaxing": "Ta, Ta at 1.6 Å", "note": "The lattice lengths are the unstrained crystal's, and the bare levels the strained film's.", "bare_work_function_eV": 3.86}, "fit": "6 cells of Ta(100) on 5 of PrH₂(111), with [010] along [1-21], in 66.5 Å² and 102 atoms; the film is strained by +3.0% and −0.9% in the plane and −1.4% along its normal", "values": {"work_of_separation_J_per_m2": 2.26, "shortest_distance_across_A": 1.94, "contact_potential_eV": 0.99}, "standard_errors": {}, "definitions": {"work_of_separation_J_per_m2": "The energy to part the interface into two relaxed slabs, with the film still strained.", "shortest_distance_across_A": "The shortest distance between an atom of the substrate and one of the film.", "contact_potential_eV": "The film's work function less the substrate's, on the bare faces that join."}, "search": ["the learned potential PET-MAD, with D3's dispersion, relaxed 32 placings, and has a work of separation of 2.38 J/m² for this one", "PrH₂ ends, before relaxing and in one cell of its face, in H, Pr at 0.8 Å, H at 1.6 Å", "the potential has no spin, and was given La in place of Pr"], "other_endings": [], "bonding": "shortest distance across 1.94 Å (Ta–H, the film's atom first); contacts within 1.17 times their covalent radii and 0.7 Å of both atoms' shortest: Ta–H 9.0 per nm² at 1.94–2.09 Å", "structure": {"cell_A": [[0.0, 6.787, 0.0], [-9.796, -3.393, 0.0], [0.0, 0.0, 36.0]], "symbols": "H Pr H H Pr H H Pr H H Pr H H Pr H H Pr H H Pr H H Pr H H Pr H H Pr H H Pr H H Pr H H Pr H H Pr H H Pr H H Pr H H Pr H H Pr H H Pr H H Pr H Ta Ta Ta Ta Ta Ta Ta Ta Ta Ta Ta Ta Ta Ta Ta Ta Ta Ta Ta Ta Ta Ta Ta Ta Ta Ta Ta Ta Ta Ta Ta Ta Ta Ta Ta Ta Ta Ta Ta Ta Ta Ta", "substrate_atoms": 60, "positions_from_the_learned_potential_A": [[-7.84, 2.26, 6.58], [-3.92, -0.0, 7.52], [-5.89, 1.13, 8.29], [-3.92, 0.0, 9.86], [-5.88, 1.13, 10.74], [-7.84, 2.26, 11.6], [-5.87, 1.13, 13.19], [-7.83, 2.26, 14.02], [-3.91, -0.0, 14.83], [-7.9, 2.2, 16.42], [-7.68, -0.0, 17.39], [-5.66, 1.16, 18.08], [-3.92, 2.26, 6.58], [-0.0, 6.78, 7.52], [-1.97, 1.13, 8.29], [-0.0, 0.0, 9.86], [-1.96, 1.13, 10.74], [-3.92, 2.26, 11.6], [-1.95, 1.14, 13.19], [-3.91, 2.26, 14.03], [-9.79, -3.39, 14.84], [-3.96, 2.29, 16.44], [-3.78, -0.03, 17.29], [-1.89, 1.18, 18.06], [-5.88, -1.13, 6.58], [-1.96, 3.39, 7.52], [-3.93, 4.52, 8.29], [-1.96, 3.39, 9.86], [-3.92, 4.52, 10.74], [-5.88, -1.13, 11.6], [-3.92, 4.52, 13.19], [-5.87, -1.13, 14.03], [-1.96, 3.39, 14.9], [-5.81, -1.12, 16.44], [-6.0, 3.36, 17.3], [-4.12, 4.56, 18.09], [-0.0, 2.26, 6.58], [-5.88, 3.39, 7.52], [-7.85, -2.27, 8.29], [-5.88, 3.39, 9.86], [-7.84, -2.26, 10.74], [0.0, 2.26, 11.6], [-7.84, -2.26, 13.19], [-9.79, -1.12, 14.06], [-5.88, 3.39, 14.83], [-9.79, -1.02, 16.51], [-9.79, -3.39, 17.31], [-7.9, -2.22, 18.06], [-1.96, 5.66, 6.58], [-7.84, -0.0, 7.52], [-0.01, 4.52, 8.29], [-7.84, 0.0, 9.86], [-9.8, 1.13, 10.74], [-1.96, 5.66, 11.6], [-9.79, 1.12, 13.19], [-1.95, 5.65, 14.02], [-7.83, -0.0, 14.89], [-1.88, 5.6, 16.42], [-2.08, 3.4, 17.4], [-0.03, 4.72, 18.57], [-1.65, 4.9, 29.42], [-3.28, -0.19, 28.01], [-1.64, 4.9, 26.35], [-3.28, -0.19, 24.7], [-1.65, 4.9, 23.08], [-3.32, -0.19, 21.39], [-1.56, 4.96, 19.98], [-1.65, 1.51, 29.42], [-3.28, 3.2, 28.01], [-1.64, 1.51, 26.35], [-3.28, 3.21, 24.7], [-1.66, 1.51, 23.09], [-3.25, 3.2, 21.39], [-1.68, 1.45, 19.98], [-4.91, 4.9, 29.42], [-6.54, -0.19, 28.01], [-4.91, 4.9, 26.35], [-6.54, -0.19, 24.7], [-4.9, 4.9, 23.06], [-6.57, -0.19, 21.37], [-4.85, 4.89, 19.89], [-4.91, 1.51, 29.42], [-6.54, 3.2, 28.01], [-4.91, 1.51, 26.35], [-6.54, 3.21, 24.7], [-4.92, 1.51, 23.06], [-6.51, 3.21, 21.38], [-4.96, 1.5, 19.89], [-8.18, -1.89, 29.42], [-0.01, 3.2, 28.01], [-8.17, -1.88, 26.35], [-0.01, 3.21, 24.7], [-8.16, -1.89, 23.09], [-0.01, 3.17, 21.46], [-8.15, -1.94, 19.97], [-8.18, 1.51, 29.42], [-0.01, 6.6, 28.01], [-8.17, 1.51, 26.35], [-0.01, 6.6, 24.7], [-8.16, 1.51, 23.07], [-0.01, 6.62, 21.45], [-8.28, 1.56, 19.97]], "relaxed_positions_A": [[-7.84, 2.26, 6.58], [-3.92, -0.0, 7.52], [-5.89, 1.13, 8.29], [-3.92, 0.0, 9.86], [-5.88, 1.13, 10.74], [-7.84, 2.26, 11.6], [-5.87, 1.15, 13.15], [-7.84, 2.27, 13.95], [-3.91, 0.02, 14.75], [-7.9, 2.2, 16.35], [-7.72, -0.03, 17.23], [-5.67, 1.2, 17.99], [-3.92, 2.26, 6.58], [-0.0, 6.78, 7.52], [-1.97, 1.13, 8.29], [-0.0, 0.0, 9.86], [-1.96, 1.13, 10.74], [-3.92, 2.26, 11.6], [-1.95, 1.15, 13.15], [-3.91, 2.29, 13.96], [-9.79, -3.39, 14.78], [-3.97, 2.29, 16.36], [-3.8, -0.03, 17.15], [-1.9, 1.16, 17.87], [-5.88, -1.13, 6.58], [-1.96, 3.39, 7.52], [-3.93, 4.52, 8.29], [-1.96, 3.39, 9.86], [-3.92, 4.52, 10.74], [-5.88, -1.13, 11.6], [-3.92, 4.54, 13.15], [-5.88, -1.11, 13.96], [-1.96, 3.42, 14.8], [-5.84, -1.1, 16.36], [-6.01, 3.36, 17.15], [-4.13, 4.59, 17.98], [-0.0, 2.26, 6.58], [-5.88, 3.39, 7.52], [-7.85, -2.27, 8.29], [-5.88, 3.39, 9.86], [-7.84, -2.26, 10.74], [0.0, 2.26, 11.6], [-7.84, -2.24, 13.15], [-9.79, -1.11, 13.99], [-5.88, 3.41, 14.75], [-9.8, -1.02, 16.43], [-9.8, -3.4, 17.2], [-7.91, -2.22, 17.87], [-1.96, 5.66, 6.58], [-7.84, -0.0, 7.52], [-0.01, 4.52, 8.29], [-7.84, 0.0, 9.86], [-9.8, 1.13, 10.74], [-1.96, 5.66, 11.6], [-9.79, 1.14, 13.15], [-1.95, 5.67, 13.95], [-7.83, 0.03, 14.8], [-1.9, 5.6, 16.35], [-2.09, 3.36, 17.22], [-0.0, 4.72, 18.45], [-1.64, 4.86, 29.36], [-3.27, -0.23, 27.94], [-1.63, 4.86, 26.29], [-3.26, -0.22, 24.64], [-1.63, 4.84, 23.01], [-3.34, -0.22, 21.39], [-1.48, 5.01, 19.9], [-1.64, 1.47, 29.36], [-3.27, 3.17, 27.94], [-1.63, 1.47, 26.29], [-3.26, 3.17, 24.64], [-1.65, 1.49, 22.99], [-3.22, 3.18, 21.33], [-1.83, 1.3, 19.81], [-4.9, 4.86, 29.36], [-6.53, -0.23, 27.94], [-4.9, 4.86, 26.29], [-6.53, -0.22, 24.64], [-4.88, 4.87, 22.99], [-6.56, -0.22, 21.32], [-4.83, 4.86, 19.82], [-4.9, 1.47, 29.36], [-6.53, 3.17, 27.94], [-4.9, 1.47, 26.29], [-6.53, 3.17, 24.64], [-4.91, 1.47, 22.99], [-6.46, 3.17, 21.39], [-4.95, 1.49, 19.81], [-8.17, -1.92, 29.36], [-0.0, 3.17, 27.94], [-8.16, -1.92, 26.29], [0.0, 3.17, 24.64], [-8.14, -1.9, 22.98], [0.01, 3.07, 21.29], [-7.96, -2.09, 19.81], [-8.17, 1.47, 29.36], [-0.0, 6.56, 27.94], [-8.16, 1.47, 26.29], [0.0, 6.56, 24.64], [-8.17, 1.45, 23.0], [-0.0, 6.63, 21.39], [-8.32, 1.62, 19.9]], "largest_force_eV_per_A": 0.044}, "run_times": ["structure search with the learned potential PET-MAD and D3 (102 atoms): 130 s on 16 vCPUs (AMD EPYC).", "r²SCAN+rVV10 relaxation of a slab in our DFT code, 3 runs (42 to 102 atoms): 32 to 292 s each on 16 vCPUs (AMD EPYC).", "r²SCAN+rVV10 single point of a slab in our DFT code, 3 runs (42 to 102 atoms): 16 to 208 s each on 16 vCPUs (AMD EPYC)."]}